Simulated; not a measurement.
{"formula": "Na2Ba4W2O11", "space_group": "Amm2", "property": "elastic stiffness", "method": {"name": "r²SCAN, from the stresses under small strains with the atoms relaxed, at 0 K", "program": "dft", "known_error": "In our tests of r²SCAN on semiconductors and insulators without moments, the bulk modulus was typically 6% from the measured one (167 crystals), and the shear modulus 4%, mostly too high (57)."}, "notes": ["The values leave out spin–orbit coupling.", "The remaining notes are on the crystal's structure and ground state.", "In a wide-gap oxide of Ti, V, Nb, Ta, Mo or W, the gap in r²SCAN is typically 0 to 15% below the measured edge of absorption, by our tests."], "caution": "Some of these results are doubtful; see the notes after them.", "values": {"bulk_modulus_GPa": null, "shear_modulus_GPa": null, "young_modulus_GPa": null, "poisson_ratio": null, "elastically_stable": null, "elastic_constants_GPa": null, "density_g_per_cm3": 6.35}, "structure": {"cell": {"a": 8.541, "b": 8.299, "c": 8.398}, "sites": [["Na", "2a", 0, 0, 0], ["Na", "2b", 0.5, 0, 0.4676], ["Ba", "8f", 0.2222, 0.2465, 0.2555], ["W", "2a", 0, 0, 0.5058], ["W", "2b", 0.5, 0, 0.9895], ["O", "2a", 0, 0, 0.2735], ["O", "2a", 0, 0, 0.7309], ["O", "2b", 0.5, 0, 0.204], ["O", "4c", 0.2288, 0, 0.5069], ["O", "4c", 0.2775, 0, 0.9752], ["O", "4d", 0, 0.2301, 0.4987], ["O", "4e", 0.5, 0.2002, 0.8917]], "relaxed_in": "r²SCAN", "starting_structure": "a calculated one from the Materials Project"}, "ground_state": {"method": "r²SCAN", "program": "dft", "energy_above_hull_meV_per_atom": 0, "magnetic_order": "none"}, "notes_on_the_results": {"notes": ["A strain of about 1% moves atoms by up to 0.33 Å, too far for the stresses to be taken as linear in it, so there are no reliable elastic constants. The crystal is very soft along that motion, or unstable. Atoms of the site O7, counting that element's sites in the structure's order, move furthest, one of them roughly along [012], under the strain ε₁ = +1%, ε₄ = +1.5% (x along a and y in the plane of a and b).", "A linear fit to the stresses all the same gives, in GPa, C₁₁ = 136, C₁₂ = 44.5, C₁₃ = 48.4, C₂₂ = 135, C₂₃ = 46.3, C₃₃ = 124, C₄₄ = 23.6, C₅₅ = 35.4, C₆₆ = 46.2 (atoms relaxed under strains of about 1%, x along a and y in the plane of a and b). Hill's mean of those gives a bulk modulus of 74.8 GPa and a shear modulus of 37.0 GPa. These numbers may be far off, and don't count as results."]}, "run_times": {"this_property": ["r²SCAN relaxation in a fixed cell for the elastic constants, 5 runs (19 atoms, 72 k-points): from 68 s to 2.4 min (both of those: 7 steps) on 4 vCPUs, summing to 9.6 min.", "r²SCAN relaxation in a fixed cell for the elastic constants (19 atoms, 72 k-points, 7 steps): 27 s on 16 vCPUs (AMD EPYC).", "Together these used 46 vCPU-minutes."]}}